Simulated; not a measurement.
{"formula": "BaB2S6", "space_group": "Cmce", "property": "refractive index and optical absorption", "method": {"name": "r²SCAN by independent particles, moved to HSE06's gap, without excitons, local fields, phonons or spin–orbit coupling", "program": "dft", "known_error": "In our tests on 54 crystals with direct gaps over 1.2 eV, it missed the refractive index measured below the gap by 3% on average, while Abbe numbers were about a quarter too high, and absorption near the edge was often only half the measured."}, "notes": ["The onsets share the error of HSE06's gap. In our tests on 150 semiconductors to which it gave 1 to 4 eV, HSE06 missed the measured gap by 0.3 eV on average, and was up to about 1 eV too narrow in ionic ones.", "Coordinates of k are in the reciprocal axes of the conventional cell.", "The remaining notes are on the crystal's structure and ground state.", "The gap in r²SCAN is typically 20 to 30% too narrow, by our tests."], "values": {"refractive_index_at_long_wavelengths": 2.21, "electronic_permittivity": 4.9, "refractive_index_at_589_nm": 2.29, "refractive_index_at_589_nm_by_polarisation": {"along a": 2.34, "along b": 2.28, "along c": 2.26}, "birefringence_at_long_wavelengths": 0.067, "birefringence_at_589_nm": 0.081, "abbe_number": 21, "onset_of_direct_absorption_at_1_per_μm_eV": 3.85, "onset_above_band_gap_eV": 0.25, "onset_of_direct_absorption_at_10_per_μm_eV": 4.37, "direct_absorption_at_589_nm_per_μm": 0, "efficiency_of_an_ideal_solar_cell_0.5_μm_thick_by_direct_absorption_percent": 0.3}, "structure": {"cell": {"a": 10.687, "b": 7.316, "c": 9.906}, "sites": [["Ba", "4a", 0, 0, 0], ["B", "8d", 0.3857, 0, 0], ["S", "8f", 0, 0.091, 0.3649], ["S", "16g", 0.2115, 0.1872, 0.5855]], "relaxed_in": "r²SCAN", "starting_structure": "a guess, made by putting other elements into another crystal's structure, and relaxing or resizing it with learned potentials"}, "ground_state": {"method": "r²SCAN", "program": "dft", "energy_above_hull_meV_per_atom": 0, "magnetic_order": "none"}, "notes_on_the_results": {"notes": ["Every transition is moved up by 0.82 eV, which makes the least direct gap 3.66 eV, as in HSE06. The band gap in HSE06 is 3.60 eV, and without phonons nothing is absorbed between the two.", "The transition across r²SCAN's least direct gap, at the zone-boundary point k = (1, 0, 0), is weak: its Kane energy 2|p|²/m is 0.35 eV, as a mean over polarisations (0.00 along a, 0.00 along b and 1.1 along c). The first transition at that point whose mean Kane energy is 1 eV or more lies 0.99 eV higher.", "Some polarisation reaches 1 per μm at 3.69 eV, and at 4.12 eV all of them do, a spread of 0.43 eV. By axis, it is first reached at 4.08 eV along a, 4.12 eV along b and 3.69 eV along c.", "Up to 11 eV, the mean ε₂, smoothed, has peaks of 6.7 at 6.1 eV and 8.5 at 8.8 eV."]}, "run_times": {"this_property": ["HSE06 single point with band energies (18 atoms, 32 k-points, bands at 1 k-point): 25 s on 16 vCPUs (AMD EPYC).", "r²SCAN single point with independent-particle optics, 2 runs (18 atoms, 48 k-points): 17 s (1 k-point for the optics, 44 empty bands) and 6.1 min (84 empty bands) on 4 vCPUs (AMD EPYC).", "Together these used 32 vCPU-minutes."]}}